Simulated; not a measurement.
{"formula": "Ti5CoPd4", "space_group": "Pmm2", "property": "magnetocrystalline anisotropy and orbital moments", "method": {"name": "r²SCAN with spin–orbit coupling, in the projected form, by second variation, summed by tetrahedra, without the spins' canting", "program": "dft", "known_error": "On 20 ferromagnetic metals in our tests, given their measured structures and orders, it had the measured easy direction for 16 and the anisotropy constant within a factor of two for 10, but another order can reverse its sign. r²SCAN has no unique form for spins that can tilt. On 60 random magnets with small cells, in the DFT code but with smearing, older PAW data and coarser k-meshes, the spin–orbit part in its multicollinear form, which we trust less, differed from the projected form's by a median of 21%, and had the other sign for 6."}, "notes": ["These values belong to the calculated collinear order, which may well not be the real one, and another order would have others.", "An element's sites are numbered as they come in the structure.", "The remaining notes are on the crystal's structure and ground state.", "r²SCAN puts the magnetic metals Cr, Fe and Co too low in energy beside many of their compounds, so one that has been made can seem unstable, most of all where that element is among its competing phases.", "r²SCAN can give a metal moments that are too large, or that the real one lacks, and can choose the wrong order."], "caution": "The crystal's structure or ground state is in some doubt; see the notes after the results.", "structure": {"cell": {"a": 2.871, "b": 14.27, "c": 3.684}, "sites": [["Ti", "1a", 0, 0, 0], ["Ti", "2g", 0, 0.2026, 0.0002], ["Ti", "2g", 0, 0.4087, 0.9965], ["Co", "1d", 0.5, 0.5, 0.4886], ["Pd", "2h", 0.5, 0.1011, 0.5], ["Pd", "2h", 0.5, 0.3035, 0.5017]], "relaxed_in": "r²SCAN", "starting_structure": "a calculated one from the Alexandria database"}, "values": {"anisotropy_constant_MJ_per_m3": 0.21, "anisotropy_energy_meV_per_magnetic_atom": 0.2, "easy_axis": "c", "hard_axis": "b", "direction_is_clear_of_the_k_point_error": true, "orbital_moments_μB": {"spins along c": {"Ti1": -0.006, "Ti2": -0.006, "Ti3": -0.006, "Co": 0.053}, "spins along a": {"Ti1": 0.001, "Ti2": 0.0, "Ti3": -0.003, "Co": 0.05}}}, "ground_state": {"method": "r²SCAN", "program": "dft", "energy_above_hull_meV_per_atom": 60, "magnetic_order": "antiferromagnetic"}, "notes_on_the_results": {"notes": ["In the calculated order, spins are parallel out to 2.87 Å, and opposed in all of the Co–Co pairs at 3.68 Å and in all at 4.67 Å. The real crystal's pattern can be another.", "Spin–orbit coupling is added to the collinear state by second variation. In r²SCAN the spin moments within atomic spheres are Ti1 ±0.65, Ti2 ±0.61, Ti3 ±0.45, Co ±1.47 μB. The magnetic atoms are taken to be those of Co.", "The easiest direction is c. Spins along a cost 0.197 meV per magnetic atom more, and along b, the hardest, 0.211. The barrier between the first two is K = 0.209 MJ/m³, to within about 0.013 from the k-points and how they are summed.", "In meV per magnetic atom, the energy along a less that along c is made of +0.233 from spin–orbit coupling in second variation with smearing, +0.019 from removing the smearing and −0.056 from the dipolar fields between the atoms (without a sample's shape). Half the change in each element's spin–orbit energy is Ti −0.027, Co +0.102, Pd +0.151. That splits what two elements cause together equally between them, and would add up to the first part if second order were exact.", "Orbital moments are means over a site's atoms, projected on orthogonalised (Löwdin) atomic orbitals, in second variation, and positive where parallel to the atom's spin.", "The dipolar part is summed over the spin density of the run without spin–orbit coupling. It leaves out each atom's field on itself, taking an atom to be all the points that lie nearest to it. With touching spheres as the atoms, it would be −0.058 meV per magnetic atom, in place of −0.056.", "In its projected form, r²SCAN sees the spin density only along the direction that is being tested, so a tilt of the spins away from that direction has no exchange field. Symmetry lets the spins cant when they lie along some of these directions. The projected form leaves out the energy of that canting, which can exceed the whole anisotropy, and reverse its sign.", "The finest k-mesh has 960 points. The directions' energies are summed on it by tetrahedra, which have no smearing but converge more slowly with the k-mesh. The density, the spin and orbital moments and the elements' shares have a Gaussian smearing of 0.1 eV. The PAW data and the cutoff, of 561 eV, are the defaults of the DFT code.", "The anisotropy is for 0 K, and includes the dipolar energy. We haven't tested the orbital moments against measurements. The anisotropy belongs to the distorted crystal, and can be quite different in space group P4/mmm, with which the relaxation began.", "The remaining notes are on the crystal's structure and ground state.", "The crystal's structure is within 0.1 Å of space group Pmmm.", "The crystal's relaxation began in space group P4/mmm with 10 atoms in the primitive cell, and didn't keep that symmetry.", "Against the structure on which the magnetic orders were first compared, the lowest one's relaxation strains the crystal by up to 12.6%."]}, "run_times": {"this_property": ["r²SCAN single point (20 atoms, 120 k-points, spin-polarised): 72 s on 8 vCPUs (Intel Xeon).", "NumPy and SciPy, dipolar sum over the spin density: 11 s on 8 vCPUs (Intel Xeon).", "r²SCAN single point with force-theorem magnetic anisotropy, continued from the converged state (20 atoms, 120 k-points, 960-point k-mesh for the non-self-consistent bands, spin-polarised): 10 min on 8 vCPUs (Intel Xeon).", "Together these used 94 vCPU-minutes."]}}